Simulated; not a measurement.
{"formula": "Ca2Mg5Si8O22F2", "space_group": "C2/m", "property": "refractive index and optical absorption", "method": {"name": "r²SCAN by independent particles, moved to HSE06's gap, without excitons, local fields, phonons or spin–orbit coupling", "program": "dft", "known_error": "In our tests on 54 crystals with direct gaps over 1.2 eV, it missed the refractive index measured below the gap by 3% on average, while Abbe numbers were about a quarter too high, and absorption near the edge was often only half the measured."}, "notes": ["The onsets share the error of HSE06's gap. In our tests on 19 crystals other than halides to which it gave over 6 eV, HSE06 missed the measured gap, mostly an edge of absorption, by 0.65 eV on average, and was usually too narrow.", "The remaining notes are on the crystal's structure and ground state.", "The gap in r²SCAN is typically 20 to 30% too narrow, by our tests."], "structure": {"cell": {"a": 9.82, "b": 17.998, "c": 5.268, "beta": 104.65}, "sites": [["Ca", "4g", 0, 0.2779, 0], ["Mg", "2c", 0, 0, 0.5], ["Mg", "4g", 0, 0.0883, 0], ["Mg", "4h", 0, 0.1762, 0.5], ["Si", "8j", 0.2111, 0.3289, 0.6957], ["Si", "8j", 0.218, 0.4163, 0.2029], ["O", "4i", 0.3405, 0, 0.7926], ["O", "8j", 0.1124, 0.0848, 0.718], ["O", "8j", 0.1185, 0.1698, 0.2244], ["O", "8j", 0.1354, 0.2512, 0.7081], ["O", "8j", 0.1527, 0.3647, 0.3989], ["O", "8j", 0.1551, 0.3807, 0.9117], ["F", "4i", 0.1017, 0, 0.2121]], "relaxed_in": "r²SCAN", "starting_structure": "a measured one from the Crystallography Open Database"}, "values": {"refractive_index_at_long_wavelengths": 1.58, "electronic_permittivity": 2.5, "refractive_index_at_589_nm": 1.59, "refractive_index_at_589_nm_by_polarisation": {"at 40° from c": 1.59, "along b": 1.59, "at 26° from a": 1.6}, "birefringence_at_long_wavelengths": 0.017, "birefringence_at_589_nm": 0.018, "abbe_number": 82, "onset_of_direct_absorption_at_1_per_μm_eV": 7.37, "onset_above_band_gap_eV": 0.32, "onset_of_direct_absorption_at_10_per_μm_eV": 8.72, "direct_absorption_at_589_nm_per_μm": 0, "efficiency_of_an_ideal_solar_cell_0.5_μm_thick_by_direct_absorption_percent": 0.0}, "measured": ["Measured: refractive index 1.581 (fluor-tremolite, monoclinic, at 589 nm, least principal value).", "Measured: refractive index 1.593 (fluor-tremolite, monoclinic, at 589 nm, middle principal value).", "Measured: refractive index 1.602 (fluor-tremolite, monoclinic, at 589 nm, greatest principal value)."], "ground_state": {"method": "r²SCAN", "program": "dft", "energy_above_hull_meV_per_atom": 0, "magnetic_order": "none"}, "notes_on_the_results": {"notes": ["Every transition is moved up by 1.08 eV, which makes the least direct gap 7.06 eV, as in HSE06. That is also its band gap.", "The transition across r²SCAN's least direct gap, at Γ, is weak: its Kane energy 2|p|²/m is 0.62 eV, as a mean over polarisations. The first transition at that point whose mean Kane energy is 1 eV or more lies 1.08 eV higher.", "Direct absorption that is under 1 per μm, but can still matter in a thick piece, begins at the least direct gap of 7.06 eV.", "Some polarisation reaches 1 per μm at 7.12 eV, and at 7.84 eV all of them do, a spread of 0.71 eV. The first polarisation lies at 32° from c and the last along b, 90° apart.", "Up to 14 eV, the mean ε₂, smoothed, has peaks of 2.6 at 10.7 eV and 2.9 at 12.6 eV."]}, "run_times": {"this_property": ["HSE06 single point (39 atoms, 16 k-points): 25 s on 16 vCPUs (AMD EPYC).", "r²SCAN single point with independent-particle optics, 2 runs (39 atoms, 45 k-points): 22 s (1 k-point for the optics, 83 empty bands) and 6.9 min (120 empty bands) on 16 vCPUs (AMD EPYC).", "Together these used 2.0 vCPU-hours."]}}